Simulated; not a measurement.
{"material": "amorphous Si₆₅Al₃₀Ca₅ oxynitride with 52% N", "family": "silicate glasses and oxynitrides", "design": {"base": "Si", "second": "Ca", "second_percent": 5, "third": "Al", "third_percent": 30, "fourth": null, "fourth_percent": 0, "nitrogen": 52}, "nominal_atomic_percent": {"Al": 12.35, "Ca": 2.06, "N": 30.59, "O": 28.24, "Si": 26.76}, "method": "One cell of this glass, which learned potentials quenched from the melt and DFT then relaxed. One cell's values scatter about the glass's. Springs kept the hot anions from pairing. So fast a quench leaves more disorder than a real glass has, and the composition may really crystallise or unmix. VASP then calculated the cells in r²SCAN+rVV10 at one k-point, without spin. A cell counts as relaxed if no force is over 0.15 eV/Å. A learned potential proposes how the ions follow a strain or a field, and directions in which it slides are pinned. That can leave one cell's modulus a fifth too high. The moduli are Voigt's averages, an upper bound. Neighbours are counted within 1.32 times the cation's usual distance to its three nearest anions, and their means are over the cations. The mean bond length averages each kind of bond's median. The formation energy is from the elements' crystals and molecules, whose runs had their own cutoff and k-meshes, with no correction. The electrons' responses are plain r²SCAN's. The spectrum is of independent electrons on a finer mesh, with the empty bands raised by HSE06's shift. Tauc's line is fitted where α is 30,000 to 200,000 per cm, and no gap is given where it ends well below the cells' lowest transitions. The index is at 633 nm, from ε∞ in a finite field, with that spectrum's dispersion.", "check_against_measurements": {"summary": "Against measurements on dense films and bulk glasses of oxides and oxynitrides, this method's mean error, and its root-mean-square error in a change, were: density 1% low and 5% (45 cases); Young's modulus 18% low and 21% (29 cases); index 1% high and 3% (34 cases); dielectric constant κ 3% low and 37% (76 cases); Tauc gap 13% low and 23% (31 cases, and 1 with no value). Over amorphous materials of all sorts, they were 1% high and 2% for 50 bond lengths, and 1% high and 13% for 53 coordination numbers. No formation energy or thermal conductivity was compared.", "properties": {"density": {"bar": "met", "least_change_taken_as_resolved": "12%"}, "Young's modulus": {"bar": "missed, with an error in a change of 21% (23% among films), against a bar of 11% and 64% for predicting no change", "least_change_taken_as_resolved": "26%"}, "refractive index": {"bar": "missed, with an error in a change of 4.1% among films, against a bar of 3.5% and 19% for predicting no change", "least_change_taken_as_resolved": "7%"}, "dielectric constant κ": {"bar": "missed, with an error in a change of 37% (45% among films), against a bar of 15% and 90% for predicting no change", "least_change_taken_as_resolved": "45%"}, "Tauc gap": {"bar": "missed, with an error in a change of 23%, against a bar of 9% and 39% for predicting no change", "least_change_taken_as_resolved": "26%"}, "mean bond length": {"bar": "missed, with an error in a change of 2.7% among films, against a bar of 2% and 22% for predicting no change", "least_change_taken_as_resolved": "4%"}, "mean coordination number": {"bar": "missed, with an error in a change of 13% (15% among films), against a bar of 10% and 69% for predicting no change", "least_change_taken_as_resolved": "17%"}}}, "atoms_in_the_cell": {"Al": 13, "Ca": 2, "N": 31, "O": 29, "Si": 27}, "density_g_per_cm3": 2.857, "youngs_modulus_gpa": 160.635, "mean_coordination": 4.19, "mean_bond_length_angstrom": 1.796, "formation_energy_ev_per_atom": -2.011, "bulk_modulus_gpa": 109.829, "shear_modulus_gpa": 63.935, "failures": [], "structure_from_the_learned_potential": {"cubic_cell_side_angstrom": 10.669, "positions_angstrom": {"Al": [[1.571, 4.567, 7.739], [5.311, 3.06, 3.188], [3.954, 1.448, 0.798], [0.482, 7.229, 8.798], [3.984, 3.816, 5.652], [1.871, 7.618, 6.686], [9.655, 2.849, 9.257], [9.157, 4.68, 3.513], [3.749, 2.483, 8.705], [6.466, 8.182, 9.667], [1.275, 5.34, 4.987], [0.462, 8.007, 3.815], [2.409, 2.192, 3.002]], "Ca": [[4.065, 9.444, 3.331], [8.657, 7.97, 6.904]], "N": [[1.136, 0.209, 6.203], [6.345, 1.904, 4.329], [1.95, 6.416, 8.115], [5.105, 2.735, 1.414], [4.695, 6.559, 7.622], [0.342, 8.09, 10.341], [9.892, 7.881, 2.382], [4.708, 7.38, 4.288], [6.535, 4.279, 7.148], [4.75, 2.422, 6.679], [9.176, 0.981, 9.67], [0.652, 10.491, 0.884], [10.344, 2.514, 0.527], [7.242, 1.272, 7.593], [3.753, 2.634, 4.191], [6.975, 6.424, 5.958], [9.651, 2.52, 7.403], [5.493, 2.672, 9.29], [3.047, 0.622, 2.12], [1.955, 3.578, 1.665], [8.429, 3.93, 5.189], [7.174, 6.683, 8.825], [3.233, 4.165, 8.401], [5.417, 4.638, 4.44], [0.247, 5.073, 3.538], [8.478, 3.129, 2.86], [3.121, 8.854, 6.893], [9.099, 1.164, 5.041], [0.888, 1.118, 3.423], [9.195, 10.334, 7.345], [4.018, 0.095, 5.264]], "O": [[3.415, 0.487, 8.101], [6.142, 4.924, 0.061], [9.102, 6.317, 0.27], [5.919, 8.674, 6.332], [4.741, 0.265, 10.43], [2.773, 5.488, 3.461], [0.127, 4.923, 6.551], [0.753, 3.721, 9.317], [7.518, 9.489, 9.355], [1.007, 6.12, 1.229], [1.677, 9.141, 3.154], [4.79, 5.791, 2.032], [3.874, 6.195, 10.213], [0.394, 8.44, 7.361], [0.853, 10.403, 8.904], [5.001, 8.97, 8.746], [7.246, 8.387, 3.986], [8.132, 6.07, 3.392], [0.396, 2.862, 5.242], [7.596, 2.809, 0.362], [2.638, 2.114, 10.254], [5.85, 7.618, 0.497], [9.667, 6.504, 8.385], [2.497, 4.629, 5.996], [9.631, 7.988, 4.824], [2.768, 9.297, 10.105], [8.643, 4.286, 9.266], [8.848, 0.801, 1.639], [1.428, 7.127, 5.087]], "Si": [[8.595, 5.855, 9.437], [1.169, 9.531, 10.261], [8.118, 0.143, 8.721], [2.921, 10.51, 6.481], [8.011, 2.285, 4.262], [3.507, 5.785, 8.678], [6.058, 3.274, 0.115], [3.935, 10.121, 9.351], [10.371, 7.134, 0.94], [0.247, 1.252, 4.94], [8.743, 1.23, 6.728], [9.98, 0.757, 0.452], [6.319, 5.936, 7.57], [1.507, 10.603, 2.386], [5.183, 6.144, 0.522], [6.178, 7.663, 5.016], [4.814, 1.547, 5.167], [6.891, 4.768, 5.5], [8.647, 7.599, 3.536], [8.745, 2.433, 1.4], [1.475, 5.04, 2.368], [1.321, 3.067, 0.137], [4.431, 5.905, 3.589], [4.635, 8.24, 7.257], [6.147, 2.657, 7.733], [0.208, 10.114, 7.457], [9.901, 3.605, 6.175]]}}, "structure_relaxed_by_dft": {"cubic_cell_side_angstrom": 10.666, "positions_angstrom": {"Al": [[1.565, 4.569, 7.749], [5.311, 3.055, 3.194], [3.957, 1.438, 0.797], [0.469, 7.223, 8.791], [3.997, 3.811, 5.628], [1.869, 7.616, 6.682], [9.647, 2.843, 9.254], [9.157, 4.689, 3.515], [3.745, 2.482, 8.696], [6.47, 8.18, 9.667], [1.311, 5.336, 4.979], [0.455, 8.003, 3.818], [2.415, 2.191, 2.994]], "Ca": [[4.05, 9.449, 3.335], [8.643, 7.976, 6.913]], "N": [[1.145, 0.214, 6.196], [6.349, 1.907, 4.341], [1.949, 6.422, 8.119], [5.1, 2.728, 1.423], [4.687, 6.553, 7.61], [0.321, 8.098, 10.332], [9.881, 7.887, 2.381], [4.696, 7.384, 4.301], [6.546, 4.274, 7.134], [4.734, 2.429, 6.689], [9.169, 0.976, 9.667], [0.654, 10.494, 0.875], [10.329, 2.521, 0.528], [7.247, 1.273, 7.581], [3.758, 2.611, 4.193], [6.971, 6.423, 5.948], [9.658, 2.517, 7.399], [5.491, 2.673, 9.292], [3.044, 0.615, 2.116], [1.953, 3.579, 1.659], [8.443, 3.932, 5.189], [7.163, 6.668, 8.826], [3.215, 4.171, 8.449], [5.417, 4.64, 4.429], [0.252, 5.075, 3.542], [8.476, 3.138, 2.86], [3.122, 8.852, 6.898], [9.108, 1.173, 5.032], [0.891, 1.126, 3.413], [9.196, 10.333, 7.334], [4.043, 0.071, 5.271]], "O": [[3.425, 0.486, 8.096], [6.135, 4.924, 0.081], [9.101, 6.303, 0.268], [5.935, 8.669, 6.342], [4.742, 0.26, 10.426], [2.761, 5.478, 3.479], [0.145, 4.926, 6.546], [0.744, 3.712, 9.308], [7.53, 9.469, 9.325], [1.003, 6.124, 1.227], [1.669, 9.137, 3.159], [4.745, 5.818, 2.03], [3.882, 6.222, 10.21], [0.389, 8.438, 7.356], [0.85, 10.405, 8.894], [5.005, 8.963, 8.745], [7.237, 8.395, 3.971], [8.12, 6.07, 3.392], [0.42, 2.858, 5.252], [7.589, 2.811, 0.364], [2.632, 2.097, 10.249], [5.874, 7.62, 0.51], [9.654, 6.496, 8.375], [2.52, 4.623, 6.011], [9.615, 7.976, 4.83], [2.764, 9.281, 10.082], [8.629, 4.276, 9.26], [8.844, 0.801, 1.646], [1.426, 7.128, 5.086]], "Si": [[8.584, 5.846, 9.433], [1.163, 9.532, 10.251], [8.119, 0.142, 8.707], [2.927, 10.504, 6.477], [8.012, 2.291, 4.259], [3.5, 5.792, 8.683], [6.047, 3.272, 0.124], [3.937, 10.114, 9.344], [10.361, 7.143, 0.939], [0.255, 1.252, 4.929], [8.75, 1.232, 6.717], [9.969, 0.754, 0.452], [6.314, 5.929, 7.559], [1.503, 10.6, 2.383], [5.184, 6.153, 0.53], [6.177, 7.669, 5.01], [4.819, 1.533, 5.18], [6.898, 4.768, 5.489], [8.637, 7.603, 3.527], [8.738, 2.439, 1.402], [1.471, 5.038, 2.365], [1.32, 3.063, 0.133], [4.423, 5.912, 3.594], [4.638, 8.235, 7.252], [6.146, 2.657, 7.734], [0.213, 10.113, 7.444], [9.915, 3.606, 6.176]]}}, "run_times": ["melt and quench on the learned potential PET-MAD-S 1.6 (with VASP's single points, to correct its pressure), 6 runs (97 to 102 atoms): 4,993 to 6,360 s each on 4 vCPUs (Intel Xeon).", "r²SCAN+rVV10 relaxation in VASP, 6 runs (97 to 102 atoms): 208 to 379 s each on 16 vCPUs (AMD EPYC, Intel Xeon).", "r²SCAN response to a field in VASP, 4 runs (97 to 102 atoms): 486 to 1,050 s each on 16 vCPUs (AMD EPYC, Intel Xeon).", "r²SCAN+rVV10 force constants in VASP, 4 runs (97 to 102 atoms): 422 to 599 s each on 16 vCPUs (AMD EPYC).", "r²SCAN+rVV10 elastic constants in VASP, 6 runs (97 to 102 atoms): 570 to 903 s each on 16 vCPUs (AMD EPYC, Intel Xeon).", "HSE06 levels in VASP, 4 runs (97 to 102 atoms): 101 to 252 s each on 16 vCPUs (AMD EPYC, Intel Xeon).", "r²SCAN optical spectrum in VASP, 4 runs (97 to 102 atoms): 428 to 534 s each on 16 vCPUs (AMD EPYC, Intel Xeon)."]}